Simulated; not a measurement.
{"formula": "CaAuBi2", "space_group": "P4/nmm", "property": "optical response and colour of a metal", "method": {"name": "r²SCAN+rVV10", "program": "dft", "known_error": "In our tests on 21 metals, its reflectance near 633 nm missed the measured one by 4 percentage points in the median, but by 19 to 28 in copper, TiN and AuAl₂, and in an earlier test by 38 in VN."}, "notes": ["The spectrum is that of independent particles, without local fields or spin–orbit coupling. The free electrons' damping isn't calculated, but taken as 0.1 eV. The transitions between bands are smeared by 0.1 eV, and their lifetimes, which would smooth peaks and dips, are left out.", "A reflectance is a flat surface's at normal incidence, and the colour is that of its mirror reflection in daylight. They and ε are means over polarisations. The film is free-standing and has that mean ε, and the sunlight is AM1.5G. The sphere is far smaller than the wavelength, and a value for a range is a mean over photon energy.", "r²SCAN+rVV10 puts the filled d bands of Au too high, so any transitions from them begin too low, in a true metal by some tenths of an eV.", "The lowest plasmon is taken as the first energy at which ε₁ rises through zero with an ε₂ under 2, or under 5 if that zero is sharp. The strongest peak of energy loss can lie far higher. Over 8 eV ε₁ often grazes zero, so the plasmon can be many eV wide, and another zero could have counted. Its energy hasn't been tested against measurement."], "values": {"unscreened_plasma_energy_of_free_electrons_eV": 4.79, "least_unscreened_plasma_energy_over_polarisations_eV": 3.89, "polarisation_of_plasmon_and_onset": "across c", "lowest_plasmon_eV": 12.53, "interband_onset_eV": null, "reflectance_percent": {"450 nm": 57, "550 nm": 62, "633 nm": 59, "650 nm": 59}, "permittivity_at_633_nm": {"ε1": -6.2, "ε2": 16}, "interband_ε2": {"0.5 eV": 127, "0.75 eV": 66, "1 eV": 45, "1.25 eV": 26, "1.5 eV": 15, "2 eV": 16, "3 eV": 11, "5 eV": 5.9}, "plasmonic_quality_−ε1/ε2_at_633_nm": 0.4, "colour_CIELAB": {"L*": 82, "a*": -2, "b*": 3, "C*": 3}, "sunlight_absorbed_by_an_opaque_piece_percent": 32, "daylight_through_a_10_nm_film_percent": 27, "width_of_hyperbolic_range_eV": 0.0, "absorption_of_a_small_sphere_in_water_um2_per_um3": {"400 to 700 nm": 18, "700 to 1350 nm": 4.9}, "mean_interband_ε2_from_800_to_2500_nm": 48}, "structure": {"origin_choice": 2, "cell": {"a": 4.657, "c": 9.706}, "sites": [["Ca", "2c", 0.25, 0.25, 0.2289], ["Au", "2a", 0.75, 0.25, 0], ["Bi", "2b", 0.75, 0.25, 0.5], ["Bi", "2c", 0.25, 0.25, 0.8128]], "relaxed_in": "r²SCAN+rVV10", "starting_structure": "a calculated one from the Alexandria database"}, "ground_state": {"method": "r²SCAN+rVV10", "program": "dft", "energy_above_hull_meV_per_atom": 92, "magnetic_order": "none"}, "notes_on_the_results": {"notes": ["The free electrons' plasma energy is 4.79 eV (5.2 across c and 3.9 along c). The plasmon is given for light polarised across c, where the crystal conducts best. With the transitions between bands, the lowest plasmon lies at 12.53 eV, where that polarisation's ε₁ rises through zero and ε₂, with the free electrons' part, is 0.72.", "For light polarised across c, the ε₂ of the transitions between bands is already over 1 at 0.3 eV, the lowest energy that is looked at, so no onset is given. A clear window, in which it stays under 1 just above the plasmon, is looked for only where the plasmon lies under 5 eV.", "At 633 nm, by axis, ε is −11 + 16i across c and 2.8 + 14i along c. Depending on the polarisation, it reflects 66% across c and 45% along c, a contrast of 21 points.", "The absorption of a small sphere of it in water has no strong, clear peak between 0.5 and 5 eV, but rises to 83 μm² per μm³ by 5 eV. The sphere's plasmon needs ε₁ near −3.5 and a small ε₂.", "From 1.82 eV to 2.23 eV, ε₁ is negative for one polarisation and positive for another. But to count as hyperbolic it has to be larger in size than ε₂ in both, and no such range is 0.05 eV wide. Within that stretch it comes nearest at 2.04 eV, where ε is −9.8 + 16i across c and 3.6 + 16i along c."]}, "run_times": {"this_property": ["r²SCAN+rVV10 single point with independent-particle optics (8 atoms, 294 k-points, 147-point k-mesh for the optics, 130 bands, k·p interpolation between the k-points): 68 s on 4 vCPUs (Intel Xeon)."]}}